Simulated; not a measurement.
{"what": "the Si 2p and C 1s XPS lines at a defect", "defect": "Si in place of C (an antisite)", "place": "6.4 Å into the 4H-SiC from interface 1, the Si face, (0001), of 4H-SiC under SiO₂", "stack": "SiO₂ on the polar faces of 4H-SiC", "series": ["XPS lines: Si on the C site of 4H-SiC in a stack of SiO₂ on the polar faces of 4H-SiC, by its depth at interface 1, the Si face, (0001), of 4H-SiC under SiO₂"], "model": "The clean cell has 282 atoms and is 11.1 × 11.1 Å in the plane. It repeats 15 Å of 4H-SiC and 11 Å of amorphous SiO₂, with no vacuum. In the plane the 4H-SiC has r²SCAN's lattice constant (a = 3.078 Å). The film is one small, fully bonded network of about 2.2 g/cm³, which stands in for the glass. Interface 1 has 11 Si–O bonds to the film, with one C adatom on three Si. Interface 2 has eight C–Si and three C–O bonds to the film. The cell is one of 48 networks that were annealed by switching bonds under a model of springs, with eight H atoms on chosen sorts of site. The learned potential PET-MAD relaxed the lowest, and r²SCAN chose among eight for a low energy, a clean gap, a small field in the channel and a usual density. The cell was aged until 47 anneals and pushes with PET-MAD proposed nothing that r²SCAN put 0.01 eV lower. r²SCAN then relaxed its atoms and its period. A real interface has many local structures, and this is only one.", "method": "XPS binding energies by ΔSCF in VASP 6.6.1, with plane waves to 420 eV and PAW potentials, in the screened hybrid HSE06, the meta-GGA r²SCAN and the GGA PBEsol, each self-consistent. A binding energy is the total energy with one core electron taken from one atom, less the ground state's, with the atoms held. The valence electrons relax about the hole. The hole is spherical and has no spin, and the other core electrons are frozen, so there are no multiplets, spin–orbit splittings, satellites or widths. The structures were relaxed beforehand in our DFT code's HSE06. The runs have the one k-point (¼, ¼, ¼). The electron leaves the cell, and the hole's periodic images are removed by this study's own solution of Komsa and Pasquarello's model, with the layers' calculated optical permittivities. That leaves a lone hole at its nearest interface, with the thick layer on each side going on for ever, and with any layer of under 8.5 Å between them as it is. No layer has free carriers. The defect has the lowest form that a search found near its site, from starts that were built by rule or proposed by learned potentials. It's named as it was built, and its bonds show what it became. Only a few of the added and near atoms have a hole. Most near ones were picked for a bond to an added atom or for the largest change of their potential in our DFT code, so they aren't typical. Each charge has the spin that a search for lower electronic states found in our DFT code, and keeps it with the hole. Of the charges that stayed at the defect, those given are up to three that HSE06 has lowest as the Fermi level crosses the gap of 4H-SiC, with the one at its top, and the neutral one of a bare O vacancy. None under −4 was tried, and those over +4 only for some impurities and added protons. The defect's own images are removed by that model too, with static permittivities, and its cell is lined up with the clean stack at the far atoms. The PAW files are C, H, O and Si_GW. VASP's warning from BRMIX comes once, as a charged cell's run starts from neutral atoms' densities, and is harmless there. Where mixing didn't settle, a run went on by direct minimisation, and any error from FEXCP is that first try's.", "known_errors": "Against measurements, this study's HSE06 values (r²SCAN's at metals) were off on average by 0.32 eV (28.4%) in 55 shifts of atoms at interfaces or defects (with the right sign in 50 of the 51 of 0.3 eV or more), 0.33 eV (12.1%) in 16 shifts between layers (with the right sign in 16 of the 16 of 0.3 eV or more) and 0.42 eV (42% of a typical shift of 1 eV) in 38 lines counted from another element's or from a metal's Fermi level. Our marks are 25% with nine right signs in ten for each of the first two groups, and 0.5 eV for the third. By those, the first misses. Without GeO₂'s values, whose miss led us to change Ge's PAW file, the first group was 0.29 eV (26.6%) off, and the first misses. 49 more measured values have no calculated one. A measured peak's assignment to a bonding is itself often inferred, and some were measured on another shell, as Ga's and Ge's 3d. Of the shifts in the first two groups, Si's 36 were 0.20 eV (10.8%) off. As a test of the frozen core, HSE06's shifts between gas molecules were set against all-electron ΔSCF in PySCF: Si 2p was, on average over 5 shifts, 0.26 eV (12%) too large; C 1s was, on average over 6 shifts, 0.09 eV (2%) off, mostly too large. In r²SCAN, a cell of twice the area moved six shifts in three clean stacks by up to 0.04 eV (4% of a shift of 1 eV), and a 4 × 4 mesh of k-points by up to 0.01. A shift between two layers includes this model's interface dipole. Its error can only be judged from the band offsets, which have the functional's own error too. In our DFT code's HSE06 its barrier for holes from 4H-SiC into amorphous SiO₂, at its (0001) face, is 0.64 eV (23%) under the median of 4 laboratories' measurements, which span 1.1 eV. Over this study's defects the size checks average 0.02, 0.03 and 0.07 eV at charges 0, ±1 and ±2 (about 9, 3 and 6% of the initial-state changes), though far-reaching forms have none. At ±3 and ±4, where few have one, the correction for the defect's images averages 0.4 eV (25%). No higher charge has one, so those are the least sure. ", "notes": ["With the defect in charge +1, in a cell of twice the area, where it may have relaxed to another form, the potential at these atoms differs by up to 0.45 eV in our DFT code's HSE06.", "An unpaired electron splits the lines of the atoms that it lies on, and the values are of the mean.", "No value is given where it wasn't run, as r²SCAN's hole had drawn electrons into an empty level. That is so in HSE06 for Si283 in charge +1.", "No value is given where the hole pulls an empty level under the filled ones, and draws electrons into it, which sudden photoemission need not do. That is so in r²SCAN and PBEsol for Si283 in charge +1 and C104 in charge +1, and in HSE06, r²SCAN and PBEsol for Si117 in charge +1."], "conventions": "A shift is positive where the binding energy is higher, and counts from a layer's mean line in the clean stack: Si 2p and C 1s from that of the 4H-SiC. A mean line is that of the layer's regular inner atoms, with their mean initial state and the mean screening of up to three of them. A shift's initial-state part is that of the core's Kohn–Sham level in the ground state, and its final-state part is the rest, which comes from how the hole is screened. Each binding energy is calculated as a difference from the same line in a gas, and put on an absolute scale by the measured Si 2p at 107.3 eV in SiH₄ (as given in Ozaki, arXiv:1607.05544, 2016) and C 1s at 290.91 eV in CH₄ (as given in Huang, J. Chem. Theory Comput., 20, 7990, 2024). A shift uses no measured value. The valence edge of 4H-SiC is its bulk's, at the layer's middle in the clean stack, in each functional's own bands, and a crystal's includes spin–orbit coupling. Its distance from this cell's last filled level is our DFT code's, with r²SCAN's for PBEsol. A measurement from the Fermi level is higher by that level's height over the edge. An IAO charge is an atom's charge in our DFT code's intrinsic atomic orbitals, in HSE06, without the hole. Atoms keep their numbers in the clean stack. A depth counts from the plane that divides two layers, which an interface's own atoms can lie on either side of. Interface 1 is the Si face, (0001), of 4H-SiC under SiO₂. Interface 2 is the C face, (000-1), of 4H-SiC under SiO₂. Added atoms follow the last. A change is an atom's binding energy with the defect, less its own in the clean stack. Places in Å count from the defect's centre, with z across the layers. A size check is what a cell of twice the area, relaxed again, would add to a line's initial-state part, going by the potential at that atom in our DFT code's HSE06. The values don't include it.", "mean_lines_of_the_clean_stack": [{"line": "Si 2p", "layer": "4H-SiC", "inner_atoms": 60, "of_which_a_hole_counts_in_the_mean": 1, "shift_eV": "the zero", "Si 2p binding energy from the valence edge of 4H-SiC, eV": {"HSE06": 99.22, "r²SCAN": 99.57, "PBEsol": 99.78}, "standard_deviation_of_their_initial_state_shifts_in_PBEsol_eV": 0.14, "slope_of_the_layer's_initial_state_shifts_along_z_in_PBEsol_eV_per_nm": -0.16, "part of the line that is screening by the other layers, in the continuum model, eV": 0.04}, {"line": "C 1s", "layer": "4H-SiC", "inner_atoms": 60, "of_which_a_hole_counts_in_the_mean": 1, "shift_eV": "the zero", "C 1s binding energy from the valence edge of 4H-SiC, eV": {"HSE06": 281.51, "r²SCAN": 281.81, "PBEsol": 282.26}, "standard_deviation_of_their_initial_state_shifts_in_PBEsol_eV": 0.1, "slope_of_the_layer's_initial_state_shifts_along_z_in_PBEsol_eV_per_nm": -0.16, "part of the line that is screening by the other layers, in the continuum model, eV": 0.04}, {"line": "Si 2p", "layer": "amorphous SiO₂", "inner_atoms": 13, "of_which_a_hole_counts_in_the_mean": 3, "shift_eV": {"HSE06": 2.51, "r²SCAN": 2.57, "PBEsol": 2.38}, "Si 2p binding energy from the valence edge of 4H-SiC, eV": {"HSE06": 101.73, "r²SCAN": 102.15, "PBEsol": 102.16}, "standard_deviation_of_their_initial_state_shifts_in_PBEsol_eV": 0.21, "slope_of_the_layer's_initial_state_shifts_along_z_in_PBEsol_eV_per_nm": 0.25, "part of the line that is screening by the other layers, in the continuum model, eV": -0.19}], "the_same_atoms_in_the_clean_stack": [{"atom": "Si117", "place": "5.7 Å into the 4H-SiC from interface 1", "bonds_angstrom": {"C102": 1.886, "C104": 1.886, "C101": 1.889, "C132": 1.902}, "iao_charge": 1.05, "Si 2p shift, eV": {"HSE06": 0.05, "r²SCAN": 0.05, "PBEsol": 0.05}, "parts_of_PBEsol's_shift_eV": {"initial_state": 0.05, "final_state": 0.0}}, {"atom": "C104", "place": "6.4 Å into the 4H-SiC from interface 1", "bonds_angstrom": {"Si120": 1.883, "Si117": 1.886, "Si111": 1.888, "Si89": 1.89}, "iao_charge": -1.05, "C 1s shift, eV": {"HSE06": 0.02, "r²SCAN": 0.02, "PBEsol": 0.02}, "parts_of_PBEsol's_shift_eV": {"initial_state": 0.03, "final_state": -0.01}}], "with_the_defect": [{"charge": "+1", "net_spin_moment_mu_B": 1, "hirshfeld_spins_in_dft's_HSE06": {"Si117": 0.13, "Si283": 0.22}, "Fermi levels at which our DFT code's HSE06 has it lowest of the charges that stayed at the defect, in eV over the valence edge of 4H-SiC where that layer comes nearest, in a gap of 3.13 eV": [0.0, 0.3], "place": "6.4 Å into the 4H-SiC from interface 1", "new_bonds_angstrom": {"Si87–Si283": 2.17, "Si110–Si283": 2.17, "Si116–Si283": 2.18, "Si117–Si283": 2.24}, "atoms_with_a_hole": [{"atom": "Si283", "which": "added", "place": "6.4 Å into the 4H-SiC from interface 1", "bonds_angstrom": {"Si110": 2.169, "Si87": 2.171, "Si116": 2.177, "Si117": 2.241}, "iao_charge": -0.12, "size_check_eV": 0.04}, {"atom": "Si117", "which": "bonded to the added Si", "place": "5.6 Å into the 4H-SiC from interface 1", "bonds_angstrom": {"C101": 1.854, "C132": 1.854, "C104": 1.861, "Si283": 2.241}, "iao_charge": 0.89, "size_check_eV": -0.45}, {"atom": "C104", "which": "3.1 Å from the defect's centre", "place": "6.4 Å into the 4H-SiC from interface 1", "bonds_angstrom": {"Si117": 1.861, "Si120": 1.903, "Si111": 1.904, "Si89": 1.915}, "iao_charge": -1.01, "C 1s shift, eV": {"HSE06": 0.56}, "change_eV": {"HSE06": 0.54}, "size_check_eV": -0.24}], "near_atoms_angstrom": {"Si283": [0.0, 0.0, 0.0], "Si110": [0.52, 1.93, 0.83], "Si87": [0.02, -0.04, -2.17], "Si116": [-1.92, -0.64, 0.79], "Si117": [1.48, -1.48, 0.81], "C94": [-0.85, 2.97, 0.05], "C91": [-3.01, 0.71, 0.05], "C97": [2.19, 2.21, 0.02], "C62": [-1.29, 1.23, -2.55], "C104": [3.02, -0.78, 0.05], "C64": [1.77, 0.46, -2.57], "C69": [-0.42, -1.8, -2.56], "C101": [0.86, -3.04, 0.02], "C96": [-2.17, -2.32, 0.04], "C131": [-1.74, -0.55, 2.64], "C132": [1.31, -1.3, 2.65], "C125": [0.45, 1.73, 2.72]}, "PBEsol's initial-state changes of the near atoms' lines, with no hole, eV": {"Si110 2p": -0.03, "Si87 2p": -0.06, "Si116 2p": 0.02, "Si117 2p": 0.27, "C94 1s": 0.49, "C91 1s": 0.55, "C97 1s": 0.39, "C62 1s": 0.37, "C104 1s": 0.67, "C64 1s": 0.32, "C69 1s": 0.33, "C101 1s": 0.61, "C96 1s": 0.39, "C131 1s": 0.45, "C132 1s": 0.58, "C125 1s": 0.41}}, {"charge": "0", "net_spin_moment_mu_B": 0, "Fermi levels at which our DFT code's HSE06 has it lowest of the charges that stayed at the defect, in eV over the valence edge of 4H-SiC where that layer comes nearest, in a gap of 3.13 eV": [0.31, 3.13], "place": "6.4 Å into the 4H-SiC from interface 1", "new_bonds_angstrom": {"Si87–Si283": 2.16, "Si110–Si283": 2.15, "Si116–Si283": 2.15, "Si117–Si283": 2.15}, "atoms_with_a_hole": [{"atom": "Si283", "which": "added", "place": "6.4 Å into the 4H-SiC from interface 1", "bonds_angstrom": {"Si116": 2.151, "Si110": 2.155, "Si117": 2.155, "Si87": 2.162}, "iao_charge": -0.25, "Si 2p shift, eV": {"HSE06": -3.1, "r²SCAN": -3.15, "PBEsol": -2.83}, "parts_of_PBEsol's_shift_eV": {"initial_state": -2.5, "final_state": -0.33}, "size_check_eV": 0.0}, {"atom": "Si117", "which": "bonded to the added Si", "place": "5.7 Å into the 4H-SiC from interface 1", "bonds_angstrom": {"C104": 1.876, "C101": 1.877, "C132": 1.89, "Si283": 2.155}, "iao_charge": 0.81, "Si 2p shift, eV": {"HSE06": -0.69, "r²SCAN": -0.71, "PBEsol": -0.63}, "parts_of_PBEsol's_shift_eV": {"initial_state": -0.48, "final_state": -0.15}, "change_eV": {"HSE06": -0.74, "r²SCAN": -0.75, "PBEsol": -0.68}, "parts_of_PBEsol's_change_eV": {"initial_state": -0.52, "final_state": -0.16}, "size_check_eV": 0.01}, {"atom": "C104", "which": "3.1 Å from the defect's centre", "place": "6.4 Å into the 4H-SiC from interface 1", "bonds_angstrom": {"Si120": 1.859, "Si117": 1.876, "Si111": 1.894, "Si89": 1.902}, "iao_charge": -1.04, "C 1s shift, eV": {"HSE06": -0.03, "r²SCAN": -0.03, "PBEsol": -0.03}, "parts_of_PBEsol's_shift_eV": {"initial_state": 0.03, "final_state": -0.06}, "change_eV": {"HSE06": -0.05, "r²SCAN": -0.05, "PBEsol": -0.05}, "parts_of_PBEsol's_change_eV": {"initial_state": 0.0, "final_state": -0.05}, "size_check_eV": 0.01}], "near_atoms_angstrom": {"Si283": [0.0, 0.0, 0.0], "Si116": [-1.94, -0.57, 0.74], "Si110": [0.47, 1.95, 0.78], "Si117": [1.44, -1.41, 0.75], "Si87": [0.0, 0.0, -2.16], "C97": [2.16, 2.23, -0.01], "C94": [-0.88, 3.02, 0.02], "C104": [3.05, -0.77, 0.02], "C96": [-2.17, -2.28, 0.01], "C91": [-3.06, 0.75, 0.03], "C69": [-0.44, -1.77, -2.58], "C101": [0.87, -3.04, 0.0], "C62": [-1.31, 1.27, -2.58], "C64": [1.75, 0.49, -2.59], "C131": [-1.76, -0.51, 2.6], "C132": [1.3, -1.28, 2.63], "Si147": [-0.02, -0.03, 3.21]}, "PBEsol's initial-state changes of the near atoms' lines, with no hole, eV": {"Si116 2p": -0.53, "Si110 2p": -0.52, "Si117 2p": -0.52, "Si87 2p": -0.48, "C97 1s": -0.02, "C94 1s": 0.0, "C104 1s": 0.0, "C96 1s": -0.05, "C91 1s": -0.01, "C69 1s": 0.0, "C101 1s": -0.01, "C62 1s": 0.0, "C64 1s": -0.01, "C131 1s": 0.02, "C132 1s": 0.02, "Si147 2p": 0.14}}], "agreement_of_the_functionals_on_the_changes": {"margin": 0.1, "all methods": {"on_each_atom's_sign": {"agree": 1, "disagree": 0, "too_close_to_tell": 1}, "on_each_pair's_order": {"agree": 1, "disagree": 0}}, "r²SCAN against HSE06": {"on_each_atom's_sign": {"agree": 1, "disagree": 0, "too_close_to_tell": 1}, "on_each_pair's_order": {"agree": 1, "disagree": 0}, "mean_difference": -0.005, "mean_absolute_difference_as_percent_of_the_mean_size": 1.3, "mean_absolute_difference_in_changes_between_atoms_as_percent_of_their_mean_size": 1.4}, "PBEsol against HSE06": {"on_each_atom's_sign": {"agree": 1, "disagree": 0, "too_close_to_tell": 1}, "on_each_pair's_order": {"agree": 1, "disagree": 0}, "mean_difference": 0.03, "mean_absolute_difference_as_percent_of_the_mean_size": 7.6, "mean_absolute_difference_in_changes_between_atoms_as_percent_of_their_mean_size": 8.7}}, "median minutes for one hole on 32 CPUs, with each functional starting from the last one's orbitals": {"PBEsol": 3.0, "r²SCAN": 4.2, "HSE06": 19.5}, "run_times": ["single points of the ground state in VASP, in PBEsol, then r²SCAN, then HSE06, 3 runs (282 atoms): 1,246 to 3,251 s each on 32 vCPUs (AMD EPYC, Intel Xeon).", "single points with a core hole in VASP, in PBEsol, then r²SCAN, then HSE06, 12 runs (282 atoms): 1,080 to 4,295 s each on 32 vCPUs (AMD EPYC, Intel Xeon).", "single points with a core hole in VASP, in PBEsol, then r²SCAN (282 atoms): 848 s on 32 vCPUs (AMD EPYC)."]}